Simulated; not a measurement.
{"formula": "Ca4SnS5", "space_group": "I4/mmm", "property": "shifts of the vibrations at Γ with pressure", "method": {"name": "harmonic modes at Γ, from force constants by perturbation theory in r²SCAN, in cells with 2% less and more volume, with the shape and atoms relaxed", "program": "The DFT code, with our own scripts for the modes and their slopes", "known_error": "In our tests on 14 insulators without moments, half of 62 measured slopes, all under 10 cm⁻¹ per GPa, were met within 0.4, and nine in ten within 1.1."}, "notes": ["A Grüneisen parameter is −d ln ν/d ln V, and a slope is that times the frequency over the bulk modulus, both at zero pressure and 0 K.", "A line whose frequency is imaginary or zero is given no shift.", "In our tests, two codes' Grüneisen parameters differed by up to 0.15 for lines above 170 cm⁻¹, and mostly by up to 0.4 for those from 90 to 150, and none under 90 was compared. For a line near 90 cm⁻¹ that pressure softens fast, they were −5.9 and −4.4.", "Polar modes are taken at their transverse frequencies.", "A negative frequency is an imaginary one.", "Wavevectors q are in the reciprocal axes of the conventional cell.", "The values leave out spin–orbit coupling."], "caution": "Some of these results are doubtful; see the notes after them.", "values": {"highest_mode_slope_cm-1_per_GPa": null, "highest_mode_gruneisen_parameter": null, "least_gruneisen_parameter_of_modes_from_50_cm-1": null, "modes": [{"frequency_cm-1": -41, "symmetry": "Eu", "allowed_in": "infrared", "gruneisen_parameter": null, "slope_cm-1_per_GPa": null, "kinetic_energy_and_motion": "S 80%, Sn 20%"}, {"frequency_cm-1": 57, "symmetry": "Eu", "allowed_in": "infrared", "gruneisen_parameter": null, "slope_cm-1_per_GPa": null, "kinetic_energy_and_motion": "Sn 49%, S 28%, Ca 23%"}, {"frequency_cm-1": 70, "symmetry": "Eg", "allowed_in": "Raman", "gruneisen_parameter": null, "slope_cm-1_per_GPa": null, "kinetic_energy_and_motion": "Ca 57%, S 43%"}, {"frequency_cm-1": 91, "symmetry": "A2u", "allowed_in": "infrared", "gruneisen_parameter": null, "slope_cm-1_per_GPa": null, "kinetic_energy_and_motion": "Sn 62%, S 28%"}, {"frequency_cm-1": 99, "symmetry": "Eu", "allowed_in": "infrared", "gruneisen_parameter": null, "slope_cm-1_per_GPa": null, "kinetic_energy_and_motion": "Ca 57%, S 40%"}, {"frequency_cm-1": 117, "symmetry": "Eg", "allowed_in": "Raman", "gruneisen_parameter": null, "slope_cm-1_per_GPa": null, "kinetic_energy_and_motion": "Ca 63%, S 37%"}, {"frequency_cm-1": 152, "symmetry": "A1g", "allowed_in": "Raman", "gruneisen_parameter": null, "slope_cm-1_per_GPa": null, "kinetic_energy_and_motion": "Ca 63%, S 37%"}, {"frequency_cm-1": 171, "symmetry": "A2u", "allowed_in": "infrared", "gruneisen_parameter": null, "slope_cm-1_per_GPa": null, "kinetic_energy_and_motion": "Ca 69%, S 27%"}, {"frequency_cm-1": 195, "symmetry": "A2u", "allowed_in": "infrared", "gruneisen_parameter": null, "slope_cm-1_per_GPa": null, "kinetic_energy_and_motion": "S 75%, Ca 23%"}, {"frequency_cm-1": 200, "symmetry": "A1g", "allowed_in": "Raman", "gruneisen_parameter": null, "slope_cm-1_per_GPa": null, "kinetic_energy_and_motion": "Ca 91%"}, {"frequency_cm-1": 222, "symmetry": "Eu", "allowed_in": "infrared", "gruneisen_parameter": null, "slope_cm-1_per_GPa": null, "kinetic_energy_and_motion": "S 56%, Ca 44%; stretches Ca–S"}, {"frequency_cm-1": 223, "symmetry": "Eg", "allowed_in": "Raman", "gruneisen_parameter": null, "slope_cm-1_per_GPa": null, "kinetic_energy_and_motion": "S 57%, Ca 43%; stretches Ca–S"}, {"frequency_cm-1": 224, "symmetry": "A2u", "allowed_in": "infrared", "gruneisen_parameter": null, "slope_cm-1_per_GPa": null, "kinetic_energy_and_motion": "S 67%, Ca 32%; stretches Ca–S"}, {"frequency_cm-1": 226, "symmetry": "Eu", "allowed_in": "infrared", "gruneisen_parameter": null, "slope_cm-1_per_GPa": null, "kinetic_energy_and_motion": "S 60%, Ca 40%; stretches Ca–S"}, {"frequency_cm-1": 229, "symmetry": "Eg", "allowed_in": "Raman", "gruneisen_parameter": null, "slope_cm-1_per_GPa": null, "kinetic_energy_and_motion": "S 63%, Ca 37%; stretches Ca–S"}, {"frequency_cm-1": 249, "symmetry": "A1g", "allowed_in": "Raman", "gruneisen_parameter": null, "slope_cm-1_per_GPa": null, "kinetic_energy_and_motion": "S 91%; stretches Ca–S"}, {"frequency_cm-1": 290, "symmetry": "A2u", "allowed_in": "infrared", "gruneisen_parameter": null, "slope_cm-1_per_GPa": null, "kinetic_energy_and_motion": "S 67%, Ca 29%; stretches Ca–S"}, {"frequency_cm-1": 296, "symmetry": "A1g", "allowed_in": "Raman", "gruneisen_parameter": null, "slope_cm-1_per_GPa": null, "kinetic_energy_and_motion": "S 62%, Ca 38%; stretches Ca–S"}], "bulk_modulus_GPa": 61, "percent_change_of_axes_for_1_percent_of_volume": {"a": 0.33, "c": 0.34}}, "structure": {"cell": {"a": 4.046, "c": 28.675}, "sites": [["Ca", "4e", 0, 0, 0.2008], ["Ca", "4e", 0, 0, 0.3995], ["Sn", "2a", 0, 0, 0], ["S", "2b", 0, 0, 0.5], ["S", "4e", 0, 0, 0.1016], ["S", "4e", 0, 0, 0.2998]], "relaxed_in": "r²SCAN", "starting_structure": "a calculated one, made by putting other elements into a structure from the Materials Project or the Crystallography Open Database and relaxing it with the learned potential PET-OMat"}, "ground_state": {"method": "r²SCAN", "program": "dft", "energy_above_hull_meV_per_atom": 28, "magnetic_order": "none"}, "notes_on_the_results": {"notes": ["An imaginary frequency means that in r²SCAN the crystal would distort along that vibration. Moving the atoms along the vibration at 41i cm⁻¹ would lower the space group to Imm2 or Fmm2, or further, depending on how its components are combined.", "No shift counts as a value, since the structure is unstable as calculated.", "Its harmonic spectrum, by frozen waves, has a mode of 112i cm⁻¹ at q = (1/2, 1/2, 1/2), so the crystal may distort at 0 K, and all of this is for the undistorted structure.", "The remaining notes are on the crystal's structure and ground state.", "At its size, the gap in r²SCAN is typically 20 to 40% too narrow, by our tests, and can be under half the real one."]}, "run_times": {"this_property": ["r²SCAN relaxation in a fixed cell, 5 runs (10 atoms, 243 k-points): from 6 s (1 step) to 9 s (2 steps) on 16 vCPUs (AMD EPYC), summing to 37 s.", "r²SCAN DFPT Γ-point phonons with their ground state, 3 runs (10 atoms, 243 k-points): 56 to 59 s each on 16 vCPUs (Intel Xeon), summing to 2.9 min.", "Together these used 56 vCPU-minutes."]}}